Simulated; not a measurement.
{"formula": "IrAsP", "space_group": "P2_1", "property": "orbital make-up of the electronic states", "method": {"name": "r²SCAN, with Löwdin's projections of the states", "program": "our DFT code", "known_error": "In our tests on 61 crystals, our DFT code and VASP agreed within 0.05 eV on a centre and 1 point on a share nine times in ten, but another choice of orbitals often changes a share by 10 to 60% of itself, and typically moves a centre by 0.1 eV, or by 0.3 for an early metal's d and 0.7 for a metal's p."}, "notes": ["Our DFT code projects the states on free atoms' orbitals, made orthogonal by Löwdin's method, and our own script averages over energy, so counts and shares are approximate.", "A shell's centre is the mean energy of the middle 80% of its filled states, over all its element's atoms, and its marks are the means around their 10% and 90% points. Its count includes its share of the bonds, so a formally empty shell has one too.", "Energies are from the valence-band top, and states are counted down to −12 eV, or −17 for As 4s, As 4p and P 3p. A shell may have gaps between its marks, so its centre is a mean and needn't be a level. Weight in a distant band can pull a mark far out, and the centre too.", "The shares of the highest filled and the lowest empty state are means over any states that are degenerate with them. Those within 0.3 eV can differ, since a flatter band nearby can outweigh that state.", "The rest of the states lies in shells that aren't named, such as most elements' outer s, or in no orbital, as between the atoms. Most metals' empty p shells aren't projected on, so their neighbours' counts and shares take in part of that weight.", "These states are calculated without spin–orbit coupling, which would split Ir 5d."], "structure": {"cell": {"a": 5.934, "b": 5.947, "c": 6.034, "beta": 112.25}, "sites": [["Ir", "2a", 0.2196, 0, 0.4676], ["Ir", "2a", 0.2365, 0.5015, 0.9501], ["As", "2a", 0.1643, 0.8801, 0.0631], ["As", "2a", 0.3416, 0.3832, 0.3805], ["P", "2a", 0.162, 0.6332, 0.5663], ["P", "2a", 0.3464, 0.1274, 0.8761]], "relaxed_in": "r²SCAN", "starting_structure": "a calculated one from the Alexandria database"}, "values": {"filled_shells": {"Ir 5d": {"electrons_per_atom": 7.8, "centre_eV": -3.39, "lower_mark_eV": -6.2, "upper_mark_eV": -1.4}, "As 4s": {"electrons_per_atom": 1.7, "centre_eV": -11.18, "lower_mark_eV": -13.4, "upper_mark_eV": -5.3}, "As 4p": {"electrons_per_atom": 3.4, "centre_eV": -3.79, "lower_mark_eV": -8.0, "upper_mark_eV": -0.9}, "P 3p": {"electrons_per_atom": 3.4, "centre_eV": -4.03, "lower_mark_eV": -7.8, "upper_mark_eV": -1.0}}, "shares_within_0.3_eV_of_the_valence_band_top_percent": {"As 4p": 39, "P 3p": 33, "Ir 5d": 18, "As 4s": 1, "the rest": 8}, "shares_within_0.3_eV_of_the_conduction_band_bottom_percent": {"Ir 5d": 46, "As 4p": 26, "P 3p": 21, "As 4s": 1, "the rest": 6}, "shares_of_the_highest_filled_state_percent": {"As 4p": 46, "P 3p": 41, "Ir 5d": 5, "the rest": 7}, "shares_of_the_lowest_empty_state_percent": {"Ir 5d": 46, "As 4p": 26, "P 3p": 22, "the rest": 6}}, "ground_state": {"method": "r²SCAN", "program": "our DFT code", "energy_above_hull_meV_per_atom": 37, "magnetic_order": "none"}, "notes_on_the_results": {"notes": ["The remaining notes are on the crystal's structure and ground state.", "The crystal lies 37 meV per atom above another structure of this formula, one from Alexandria in space group P2_1/c.", "At its size, the gap in r²SCAN is typically 20 to 40% too narrow, by our tests, and can be under half the real one."]}, "run_times": {"this_property": ["Our DFT code, r²SCAN single point with density of states (12 atoms, 180 k-points, 10×10×10 k-mesh for the density of states): 58 s on 16 vCPUs (AMD EPYC)."]}}